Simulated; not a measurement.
{"what": "the Al 2p and O 1s XPS lines at a defect", "defect": "a vacancy of O", "place": "2.8 Å into the amorphous Al₂O₃ from interface 1, the upper As-terminated (001) face of In₀.₅Ga₀.₅As under Al₂O₃", "stack": "Al₂O₃ on As-terminated In₀.₅Ga₀.₅As(001)", "series": ["XPS lines: the O vacancy in a stack of Al₂O₃ on As-terminated In₀.₅Ga₀.₅As(001), by its depth at interface 1, the upper As-terminated (001) face of In₀.₅Ga₀.₅As under Al₂O₃"], "model": "The clean cell has 247 atoms and is 11.8 × 11.7 Å in the plane. It repeats 20 Å of In₀.₅Ga₀.₅As and 12 Å of amorphous Al₂O₃, with no vacuum. The cell is a periodic stack of 20 Å of In₀.₅Ga₀.₅As(001), at its own r²SCAN lattice in the plane, and 12 Å of amorphous Al₂O₃, of about 3.2 g/cm³. The alloy is ordered, with In and Ga in alternate planes that are normal to the interface. The channel's two faces have 13 As–Al and 4 As–H bonds, and 4 As–As between their own atoms. The film has just enough oxygen to close every shell. The learned potentials NEP89 and PET-MAD melted the film and cooled it over about 110 ps, with restraints that kept the faces' chosen bonds, the layers and a small dipole, and kept it from crystallising. It was chosen from several such quenches for a clean gap and a weak field in the channel, in r²SCAN. r²SCAN made and undid 12 defects in it, to let it settle, and relaxed its atoms and its period. A real interface has many local structures, and this is only one model. Its faces' As was allowed to bond to the film's metal but not to O, which sets a large dipole. Seven As atoms there are threefold. In HSE06 the film's bands, and probably its defects' levels with them, lie 1.7 eV lower against the channel than on a cation-terminated (001) face, and the barrier for electrons is 1.1 eV in place of 2.8. Measured barriers are nearer the latter.", "method": "XPS binding energies by ΔSCF in VASP 6.6.1, with plane waves to 420 eV and PAW potentials, in the screened hybrid HSE06, the meta-GGA r²SCAN and the GGA PBEsol, each self-consistent. A binding energy is the total energy with one core electron taken from one atom, less the ground state's, with the atoms held. The valence electrons relax about the hole. The hole is spherical and has no spin, and the other core electrons are frozen, so there are no multiplets, spin–orbit splittings, satellites or widths. The structures were relaxed beforehand in our DFT code's HSE06. The runs have the one k-point (¼, ¼, ¼). The electron leaves the cell, and the hole's periodic images are removed by this study's own solution of Komsa and Pasquarello's model, with the layers' calculated optical permittivities. That leaves a lone hole at its nearest interface, with the thick layer on each side going on for ever, and with any layer of under 8.5 Å between them as it is. No layer has free carriers. The defect has the lowest form that a search found near its site, from starts that were built by rule or proposed by learned potentials. It's named as it was built, and its bonds show what it became. Only a few of the added and near atoms have a hole. Most near ones were picked for a bond to an added atom or for the largest change of their potential in our DFT code, so they aren't typical. Each charge has the spin that a search for lower electronic states found in our DFT code, and keeps it with the hole. Of the charges that stayed at the defect, those given are up to three that HSE06 has lowest as the Fermi level crosses the gap of In₀.₅Ga₀.₅As, with the one at its top, and the neutral one of a bare O vacancy. None under −4 was tried, and those over +4 only for some impurities and added protons. The defect's own images are removed by that model too, with static permittivities, and its cell is lined up with the clean stack at the far atoms. The PAW files are Al_GW, As_GW, Ga_d, H, In_d and O. VASP's warning from BRMIX comes once, as a charged cell's run starts from neutral atoms' densities, and is harmless there. Where mixing didn't settle, a run went on by direct minimisation, and any error from FEXCP is that first try's.", "known_errors": "Against measurements, this study's HSE06 values (r²SCAN's at metals) were off on average by 0.32 eV (28.4%) in 55 shifts of atoms at interfaces or defects (with the right sign in 50 of the 51 of 0.3 eV or more), 0.33 eV (12.1%) in 16 shifts between layers (with the right sign in 16 of the 16 of 0.3 eV or more) and 0.42 eV (42% of a typical shift of 1 eV) in 38 lines counted from another element's or from a metal's Fermi level. Our marks are 25% with nine right signs in ten for each of the first two groups, and 0.5 eV for the third. By those, the first misses. Without GeO₂'s values, whose miss led us to change Ge's PAW file, the first group was 0.29 eV (26.6%) off, and the first misses. 49 more measured values have no calculated one. A measured peak's assignment to a bonding is itself often inferred, and some were measured on another shell, as Ga's and Ge's 3d. Of the shifts in the first two groups, O's 12 were 0.50 eV (32.1%) off. As a test of the frozen core, HSE06's shifts between gas molecules were set against all-electron ΔSCF in PySCF: Al 2p was, on average over 2 shifts, 0.15 eV (12%) off; O 1s was, on average over 15 shifts, 0.02 eV (1%) off. In r²SCAN, a cell of twice the area moved six shifts in three clean stacks by up to 0.04 eV (4% of a shift of 1 eV), and a 4 × 4 mesh of k-points by up to 0.01. A shift between two layers includes this model's interface dipole. Its error can only be judged from the band offsets, which have the functional's own error too. In our DFT code's HSE06 its barrier for holes from In₀.₅Ga₀.₅As into amorphous Al₂O₃, as a mean over its interfaces, is 1.17 eV (44%) over one laboratory's measurement. Over this study's defects the size checks average 0.02, 0.03 and 0.07 eV at charges 0, ±1 and ±2 (about 9, 3 and 6% of the initial-state changes), though far-reaching forms have none. At ±3 and ±4, where few have one, the correction for the defect's images averages 0.4 eV (25%). No higher charge has one, so those are the least sure. ", "notes": ["A hole and its periodic images can pull an empty level under the filled ones, and the lowest state then has electrons in that level, which sudden photoemission need not put there. Where that happened or was likely, or the run didn't settle, the value is instead that of the state which direct minimisation reaches from the ground state's orbitals, with no empty bands, of which VASP warns. That is so in r²SCAN for Al157 in the clean stack, and in r²SCAN and PBEsol for Al157 in charge 0.", "No value is given where the hole pulls an empty level under the filled ones, and draws electrons into it, which sudden photoemission need not do. That is so in PBEsol for Al157 in the clean stack."], "conventions": "A shift is positive where the binding energy is higher, and counts from a layer's mean line in the clean stack: Al 2p and O 1s from that of the amorphous Al₂O₃. A mean line is that of the layer's regular inner atoms, with their mean initial state and the mean screening of up to three of them. A shift's initial-state part is that of the core's Kohn–Sham level in the ground state, and its final-state part is the rest, which comes from how the hole is screened. Each binding energy is calculated as a difference from the same line in a gas, and put on an absolute scale by the measured Al 2p at 79.33 eV in Al(C₅H₇O₂)₃ (as given in Schaaf, Lawrence Berkeley Laboratory preprint LBL-4176, 1975, on an old scale that is probably about 0.2 eV low) and O 1s at 539.9 eV in H₂O (as given in Huang, J. Chem. Theory Comput., 20, 7990, 2024). A shift uses no measured value. The valence edge of In₀.₅Ga₀.₅As is its bulk's, at the layer's middle in the clean stack, in each functional's own bands, and a crystal's includes spin–orbit coupling. Its distance from this cell's last filled level is our DFT code's, with r²SCAN's for PBEsol. A measurement from the Fermi level is higher by that level's height over the edge. An IAO charge is an atom's charge in our DFT code's intrinsic atomic orbitals, in HSE06, without the hole. Atoms keep their numbers in the clean stack. A depth counts from the plane that divides two layers, which an interface's own atoms can lie on either side of. Interface 1 is the upper As-terminated (001) face of In₀.₅Ga₀.₅As under Al₂O₃. Interface 2 is the lower As-terminated (001) face of In₀.₅Ga₀.₅As under Al₂O₃. Added atoms follow the last. A change is an atom's binding energy with the defect, less its own in the clean stack. Places in Å count from the defect's centre, with z across the layers. A size check is what a cell of twice the area, relaxed again, would add to a line's initial-state part, going by the potential at that atom in our DFT code's HSE06. The values don't include it.", "mean_lines_of_the_clean_stack": [{"line": "Al 2p", "layer": "amorphous Al₂O₃", "inner_atoms": 30, "of_which_a_hole_counts_in_the_mean": 3, "shift_eV": "the zero", "Al 2p binding energy from the valence edge of In₀.₅Ga₀.₅As, eV": {"HSE06": 75.68, "r²SCAN": 75.85, "PBEsol": 75.85}, "standard_deviation_of_their_initial_state_shifts_in_PBEsol_eV": 0.36, "slope_of_the_layer's_initial_state_shifts_along_z_in_PBEsol_eV_per_nm": -0.28, "part of the line that is screening by the other layers, in the continuum model, eV": -0.17}, {"line": "O 1s", "layer": "amorphous Al₂O₃", "inner_atoms": 44, "of_which_a_hole_counts_in_the_mean": 3, "shift_eV": "the zero", "O 1s binding energy from the valence edge of In₀.₅Ga₀.₅As, eV": {"HSE06": 532.14, "r²SCAN": 532.39, "PBEsol": 532.46}, "standard_deviation_of_their_initial_state_shifts_in_PBEsol_eV": 0.48, "slope_of_the_layer's_initial_state_shifts_along_z_in_PBEsol_eV_per_nm": -0.28, "part of the line that is screening by the other layers, in the continuum model, eV": -0.17}], "the_same_atoms_in_the_clean_stack": [{"atom": "Al157", "place": "4.1 Å into the amorphous Al₂O₃ from interface 1", "bonds_angstrom": {"O132": 1.81, "O125": 1.837, "O168": 1.853, "O154": 1.919, "O137": 1.94}, "iao_charge": 1.31, "Al 2p shift, eV": {"HSE06": 0.63, "r²SCAN": 0.61}}, {"atom": "O139", "place": "3.4 Å into the amorphous Al₂O₃ from interface 1", "bonds_angstrom": {"Al189": 1.778, "Al223": 1.807, "Al155": 2.039}, "bond_angles_degrees": [115, 120, 125], "iao_charge": -0.89, "O 1s shift, eV": {"HSE06": -0.08, "r²SCAN": -0.09, "PBEsol": -0.09}, "parts_of_PBEsol's_shift_eV": {"initial_state": 0.15, "final_state": -0.24}}, {"atom": "O143", "place": "4.8 Å into the amorphous Al₂O₃ from interface 1", "bonds_angstrom": {"Al189": 1.78, "Al166": 1.783, "Al158": 1.853}, "bond_angles_degrees": [104, 117, 131], "iao_charge": -0.91, "O 1s shift, eV": {"HSE06": 0.2, "r²SCAN": 0.18, "PBEsol": 0.18}, "parts_of_PBEsol's_shift_eV": {"initial_state": 0.14, "final_state": 0.04}}, {"atom": "O154", "place": "3.6 Å into the amorphous Al₂O₃ from interface 1", "bonds_angstrom": {"Al213": 1.803, "Al180": 1.818, "Al157": 1.919}, "bond_angles_degrees": [111, 115, 117], "iao_charge": -0.89, "O 1s shift, eV": {"HSE06": 0.51, "r²SCAN": 0.5, "PBEsol": 0.46}, "parts_of_PBEsol's_shift_eV": {"initial_state": 0.62, "final_state": -0.16}}], "with_the_defect": [{"charge": "0", "net_spin_moment_mu_B": 0, "Fermi levels at which our DFT code's HSE06 has it lowest of the charges that stayed at the defect, in eV over the valence edge of In₀.₅Ga₀.₅As where that layer comes nearest, in a gap of 0.52 eV": [0.0, 0.52], "place": "2.8 Å into the amorphous Al₂O₃ from interface 1", "new_bonds_angstrom": {"Al114–Al157": 2.66, "O137–Al138": 1.97, "O139–Al158": 1.93}, "broken_bonds_angstrom": {"Al123–O204": 2.47, "O137–Al157": 2.88, "O139–Al155": 3.21}, "atoms_with_a_hole": [{"atom": "Al157", "which": "1.2 Å from the defect's centre", "place": "3.7 Å into the amorphous Al₂O₃ from interface 1", "bonds_angstrom": {"O125": 1.824, "O168": 1.842, "O154": 1.901, "Al114": 2.661, "Al158": 2.826}, "iao_charge": 0.86, "Al 2p shift, eV": {"HSE06": -0.52, "r²SCAN": -0.61, "PBEsol": -0.49}, "parts_of_PBEsol's_shift_eV": {"initial_state": 0.27, "final_state": -0.76}, "change_eV": {"HSE06": -1.16, "r²SCAN": -1.22}, "size_check_eV": -0.19}, {"atom": "O139", "which": "4.1 Å from the defect's centre", "place": "3.3 Å into the amorphous Al₂O₃ from interface 1", "bonds_angstrom": {"Al189": 1.72, "Al223": 1.773, "Al158": 1.928}, "bond_angles_degrees": [90, 92, 140], "iao_charge": -0.92, "O 1s shift, eV": {"HSE06": -0.34, "r²SCAN": -0.35, "PBEsol": -0.34}, "parts_of_PBEsol's_shift_eV": {"initial_state": -0.31, "final_state": -0.03}, "change_eV": {"HSE06": -0.26, "r²SCAN": -0.27, "PBEsol": -0.25}, "parts_of_PBEsol's_change_eV": {"initial_state": -0.45, "final_state": 0.2}, "size_check_eV": -0.04}, {"atom": "O143", "which": "3.2 Å from the defect's centre", "place": "5.0 Å into the amorphous Al₂O₃ from interface 1", "bonds_angstrom": {"Al189": 1.764, "Al166": 1.79, "Al158": 1.874}, "bond_angles_degrees": [90, 130, 135], "iao_charge": -0.92, "O 1s shift, eV": {"HSE06": -0.46, "r²SCAN": -0.48, "PBEsol": -0.44}, "parts_of_PBEsol's_shift_eV": {"initial_state": -0.34, "final_state": -0.1}, "change_eV": {"HSE06": -0.66, "r²SCAN": -0.67, "PBEsol": -0.63}, "parts_of_PBEsol's_change_eV": {"initial_state": -0.49, "final_state": -0.14}, "size_check_eV": -0.26}, {"atom": "O154", "which": "2.4 Å from the defect's centre", "place": "3.5 Å into the amorphous Al₂O₃ from interface 1", "bonds_angstrom": {"Al213": 1.817, "Al180": 1.821, "Al157": 1.901}, "bond_angles_degrees": [107, 113, 117], "iao_charge": -0.89, "O 1s shift, eV": {"HSE06": 0.42, "r²SCAN": 0.41, "PBEsol": 0.38}, "parts_of_PBEsol's_shift_eV": {"initial_state": 0.74, "final_state": -0.36}, "change_eV": {"HSE06": -0.1, "r²SCAN": -0.09, "PBEsol": -0.08}, "parts_of_PBEsol's_change_eV": {"initial_state": 0.12, "final_state": -0.2}, "size_check_eV": -0.09}], "near_atoms_angstrom": {"Al157": [-0.48, 0.5, 0.94], "Al114": [-0.07, 0.63, -1.68], "Al158": [0.78, -1.99, 0.46], "O154": [-2.32, 0.06, 0.76], "O168": [0.42, 2.06, 1.32], "O198": [2.42, -1.03, -0.04], "O125": [-0.34, -0.03, 2.69], "O246": [-1.83, 0.87, -1.8], "O191": [0.08, 2.44, -1.29], "O116": [0.36, -2.61, -1.21], "O219": [-0.85, -2.55, 1.11], "Al213": [-2.47, -1.74, 0.92], "O143": [1.47, -1.83, 2.2], "Al210": [1.08, 3.14, 0.01], "Al180": [-3.19, 0.72, -0.7], "Al230": [3.33, 0.05, 1.04], "O148": [-2.61, -2.25, -0.84], "O139": [1.75, -3.65, 0.57]}, "PBEsol's initial-state changes of the near atoms' lines, with no hole, eV": {"Al157 2p": -0.41, "Al114 2p": 0.04, "Al158 2p": 0.04, "O154 1s": 0.12, "O168 1s": 0.37, "O198 1s": -0.04, "O125 1s": -0.23, "O246 1s": 0.1, "O191 1s": 0.1, "O116 1s": -0.2, "O219 1s": 0.27, "Al213 2p": 0.04, "O143 1s": -0.49, "Al210 2p": 0.23, "Al180 2p": 0.06, "Al230 2p": 0.0, "O148 1s": -0.01}}], "agreement_of_the_functionals_on_the_changes": {"margin": 0.1, "all methods": {"on_each_atom's_sign": {"agree": 3, "disagree": 0, "too_close_to_tell": 1}, "on_each_pair's_order": {"agree": 6, "disagree": 0}}, "r²SCAN against HSE06": {"on_each_atom's_sign": {"agree": 3, "disagree": 0, "too_close_to_tell": 1}, "on_each_pair's_order": {"agree": 6, "disagree": 0}, "mean_difference": -0.0175, "mean_absolute_difference_as_percent_of_the_mean_size": 4.1, "mean_absolute_difference_in_changes_between_atoms_as_percent_of_their_mean_size": 5.9}, "PBEsol against HSE06": {"on_each_atom's_sign": {"agree": 2, "disagree": 0, "too_close_to_tell": 1}, "on_each_pair's_order": {"agree": 3, "disagree": 0}, "mean_difference": 0.02, "mean_absolute_difference_as_percent_of_the_mean_size": 5.9, "mean_absolute_difference_in_changes_between_atoms_as_percent_of_their_mean_size": 3.6}}, "median minutes for one hole on 32 CPUs, with each functional starting from the last one's orbitals": {"PBEsol": 5.8, "r²SCAN": 7.5, "HSE06": 37.4}, "run_times": ["single points of the ground state in VASP, in PBEsol, then r²SCAN, then HSE06, 2 runs (246 to 247 atoms): 3,854 to 4,898 s each on 32 vCPUs (AMD EPYC).", "single points with a core hole in VASP, in PBEsol, then r²SCAN, then HSE06, 14 runs (246 to 247 atoms): 2,227 to 4,307 s each on 32 vCPUs (AMD EPYC, Intel Xeon).", "single points with a core hole and no empty bands in VASP, from PBEsol's ground state, in PBEsol, then r²SCAN, 2 runs (246 to 247 atoms): 1,087 to 1,243 s each on 32 vCPUs (AMD EPYC, Intel Xeon)."]}